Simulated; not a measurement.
{"formula": "SrGe(PO4)2", "space_group": "C2/c", "property": "lattice thermal conductivity", "of": {"temperature_K": 300}, "method": {"name": "the phonons' Boltzmann equation with three-phonon, four-phonon and isotope scattering, and wave-like tunnelling between branches, on forces from r²SCAN", "program": "The DFT code, phono3py 4.13 and FourPhonon 1.3, with our own scripts for the force constants", "known_error": "In our test of r²SCAN near 300 K on 44 crystals that are bonded in three dimensions, it lay typically 13% above single crystals' measured values and 50% above polycrystals', and one in ten was off by a factor of 2."}, "notes": ["The conductivity is a mean over directions, for the perfect lattice as it is at 0 K, whether or not that survives to this temperature.", "The force constants were fitted to the forces in 70 randomly displaced supercells, with Born charges found by perturbation theory with r²SCAN.", "The strongest bonds set the cubic forces' share, which says little of a loosely held atom.", "The carriers' medians are weighted by the heat that each mode carries, and that of the free path needn't be the product of the other two. These medians follow whichever modes still carry the heat, so more scattering can raise them.", "The carriers' speed along a direction is only its part that way, and the figures that name no direction are of the mean.", "Branches are counted from the lowest at each wavevector.", "The phonons' mesh has 270 wavevectors, and a listed mode's share of the heat is that of all its equivalent wavevectors together. The modes nearest Γ also stand for the longer waves that the mesh misses, so their shares, and those of the lowest frequencies, depend on the mesh.", "Tunnelling between branches is in the conductivity, and is left out of the shares of the heat and of the medians.", "The grains' walls are taken to scatter every phonon. The values by axis within one grain have the bulk crystal's tunnelling.", "An element's sites are numbered in the order in which the structure lists them.", "Wavevectors q are in the reciprocal axes of the conventional cell.", "The remaining notes are on the crystal's structure and ground state.", "The gap in r²SCAN is typically 20 to 30% too narrow, by our tests."], "values": {"conductivity_W_per_m_K": 3.4, "conductivity_by_axis_W_per_m_K": {"a": 2.3, "b": 4.8, "c": 2.8}, "principal_conductivities_W_per_m_K": [2.3, 3.0, 4.8], "isotopically_pure_conductivity_W_per_m_K": 3.4, "conductivity_in_100_nm_grains_W_per_m_K": 2.6, "conductivity_by_axis_within_one_100_nm_grain_W_per_m_K": {"a": 1.7, "b": 3.7, "c": 2.2}, "frequency_below_which_heat_is_carried_in_100_nm_grains_cm-1": {"50%": 81, "90%": 346}, "percent_of_heat_by_the_lowest_three_branches_in_100_nm_grains": 51, "lattice_thermal_diffusivity_mm2_per_s": 1.5, "isochoric_heat_capacity_MJ_per_m3_K": 2.19, "heat_carriers": {"median_free_path_nm": 21, "median_speed_km_per_s": 3.1, "median_lifetime_ps": 6.3, "percent_of_heat_capacity_that_carries_half_the_heat": 0.73}, "heat_carriers_along_the_best_direction": {"median_speed_km_per_s": 2.5, "median_lifetime_ps": 4.4, "percent_of_heat_capacity_that_carries_half_the_heat": 0.63}, "heat_carriers_along_the_worst_direction": {"median_speed_km_per_s": 2.2, "median_lifetime_ps": 8.2, "percent_of_heat_capacity_that_carries_half_the_heat": 0.35}, "frequency_below_which_heat_is_carried_cm-1": {"50%": 61, "90%": 300}, "percent_of_heat_by_frequency_cm-1": {"0 to 50": 35, "50 to 100": 32, "100 to 150": 9, "150 to 200": 6, "200 to 250": 4, "250 to 300": 4, "300 to 350": 3, "350 to 400": 2, "400 to 450": 1, "over 450": 4}, "percent_of_heat_by_branch": {"1": 20, "2": 26, "3": 17, "4": 3, "5": 2, "6": 2, "7 to 72": 31}, "modes_that_carry_the_most_heat": [{"branch": 2, "at": "q = (0, 1/9, 0)", "equivalent_wavevectors": 2, "frequency_cm-1": 32, "speed_km_per_s": 4.3, "lifetime_ps": 46, "percent_of_heat": 5.1}, {"branch": 3, "at": "q = (0, 1/9, 0)", "equivalent_wavevectors": 2, "frequency_cm-1": 58, "speed_km_per_s": 7.3, "lifetime_ps": 13, "percent_of_heat": 4.0}, {"branch": 3, "at": "q = (1/3, 0, 0)", "equivalent_wavevectors": 2, "frequency_cm-1": 43, "speed_km_per_s": 5.5, "lifetime_ps": 18, "percent_of_heat": 3.3}, {"branch": 2, "at": "q = (1/3, 1/9, 0)", "equivalent_wavevectors": 4, "frequency_cm-1": 40, "speed_km_per_s": 3.4, "lifetime_ps": 22, "percent_of_heat": 2.6}, {"branch": 1, "at": "q = (0, 0, 1/5)", "equivalent_wavevectors": 2, "frequency_cm-1": 31, "speed_km_per_s": 3.1, "lifetime_ps": 35, "percent_of_heat": 2.4}, {"branch": 3, "at": "q = (1/3, 1/9, 0)", "equivalent_wavevectors": 4, "frequency_cm-1": 71, "speed_km_per_s": 6.2, "lifetime_ps": 5.8, "percent_of_heat": 2.3}, {"branch": 3, "at": "q = (0, 0, 1/5)", "equivalent_wavevectors": 2, "frequency_cm-1": 60, "speed_km_per_s": 6.0, "lifetime_ps": 9.1, "percent_of_heat": 2.3}, {"branch": 2, "at": "q = (1/3, 0, −1/5)", "equivalent_wavevectors": 2, "frequency_cm-1": 34, "speed_km_per_s": 3.5, "lifetime_ps": 26, "percent_of_heat": 2.2}], "heat_capacity_weighted_anharmonic_linewidth_percent_of_frequency": 2.0, "cubic_forces_at_classical_thermal_displacements_percent_of_harmonic": 13, "four_phonon_percent_of_heat_carrying_phonons_scattering": 9, "tunnelling_percent_of_conductivity": 11}, "structure": {"cell": {"a": 16.241, "b": 5.077, "c": 7.898, "beta": 115.28}, "sites": [["Sr", "4e", 0, 0.6979, 0.25], ["Ge", "4c", 0.25, 0.25, 0], ["P", "8f", 0.1473, 0.2411, 0.263], ["O", "8f", 0.0524, 0.2731, 0.1097], ["O", "8f", 0.1505, 0.0219, 0.8683], ["O", "8f", 0.1645, 0.4723, 0.404], ["O", "8f", 0.2252, 0.2345, 0.2043]], "relaxed_in": "r²SCAN", "starting_structure": "a measured one from the Crystallography Open Database"}, "ground_state": {"method": "r²SCAN", "program": "dft", "energy_above_hull_meV_per_atom": 0, "magnetic_order": "none"}, "notes_on_the_results": {"notes": ["The direction of the lowest principal value lies 7° from a.", "The conductivity would be 9% higher without four-phonon scattering, and unchanged in the relaxation-time approximation.", "Our own correction for the longest sound waves, which phono3py's mesh samples poorly, gives 15% of the conductivity.", "Tunnelling isn't calculated again for the mean values without four-phonon scattering, with one isotope of each element and in grains, but is held at 0.36 W/(m K).", "By the fitted force constants, the lowest optical mode at Γ is 67 cm⁻¹, moving the atoms mostly along b, with 72% of its kinetic energy on Sr and 26% on O (12% on O3); and the lowest mode of the waves that double the cell, at q = (0, 0, 1/2), is 61 cm⁻¹, with 49% of its kinetic energy on Sr, 29% on O, 11% on Ge and 11% on P.", "A separate calculation of its harmonic spectrum, by frozen waves, found no imaginary mode at its own wavevectors."]}, "run_times": {"this_property": ["Drawing of randomly displaced supercells: 3 s on 4 vCPUs (AMD EPYC).", "r²SCAN single point, 70 runs: from 9 s (72 atoms, 6 k-points) to 27 s (96 atoms, 2×2×2 k-mesh) on 16 vCPUs (AMD EPYC), summing to 18 min.", "r²SCAN single point, 4 runs (72 atoms, 4 k-points): 22 to 23 s each on 4 vCPUs (AMD EPYC), summing to 89 s.", "r²SCAN DFPT permittivity and Born charges with their ground state (24 atoms, 36 k-points, further k-points of its own for the field's response): 17 s on 16 vCPUs (AMD EPYC).", "phono3py and FourPhonon, phonon Boltzmann transport with three-phonon scattering and randomly sampled four-phonon processes, after a fit of force constants to given forces (24 atoms, 270 three-phonon q-points): 7.7 min on 16 vCPUs (AMD EPYC).", "Together these used 7.1 vCPU-hours."]}}